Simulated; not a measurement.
{"formula": "LaSi2P6", "space_group": "Cmc2_1", "property": "point defect", "of": {"defect": "O on P's site", "site": ["P", "8b", 0.2053, 0.1233, 0.0386]}, "method": {"name": "HSE06 supercell at one k-point, with the atoms held where r²SCAN left them after a search in PBEsol, and corrected for its size", "program": "VASP 6.6.1, with our DFT code for the band gap and the permittivities, and pydefect 0.10.1 for the correction", "known_error": "Twenty donors' levels were 0.13 eV from measured ones on average, but the eight deeper than 0.1 eV were 0.3 off and the worst 1.2."}, "notes": ["Charges from +1 to −1 were calculated, in a supercell of 72 atoms whose images lie 10.2 Å apart. There, at one mean-value k-point, away from Γ, VASP relaxed 13 defect structures with PBEsol, and then, with r²SCAN, the best at each charge that the defect held. A relaxation stops, often at its first step in the second functional, once it is predicted to gain under 4 meV more in the first or 8 meV in the second, and that gain is counted. One that runs out of steps may have up to 50 meV left. The size correction (after Kumagai and Oba) uses a static permittivity of 13.4 to 15.2 by axis. Of three sites it is on the one that is lowest at a charge of +1, by 0.54 and 2.74 eV in PBEsol. Its other charges were started only there, and on another site its levels may differ. Of the 16 sites that P has, only three were calculated.", "Only the nearest neighbours are listed, so longer bonds may be left out."], "caution": "Some of these results are doubtful; see the notes after them.", "structure": {"cell": {"a": 10.183, "b": 28.373, "c": 10.474}, "sites": [["La", "4a", 0, 0.0413, 0], ["La", "4a", 0, 0.234, 0.4611], ["La", "4a", 0, 0.31, 0.9804], ["La", "4a", 0, 0.4187, 0.575], ["Si", "8b", 0.1608, 0.0807, 0.3981], ["Si", "8b", 0.1707, 0.4336, 0.2164], ["Si", "8b", 0.1712, 0.1785, 0.1899], ["Si", "8b", 0.1772, 0.1649, 0.8569], ["P", "4a", 0, 0.0429, 0.2981], ["P", "4a", 0, 0.0774, 0.7182], ["P", "4a", 0, 0.1554, 0.7239], ["P", "4a", 0, 0.2267, 0.1732], ["P", "4a", 0, 0.3173, 0.6979], ["P", "4a", 0, 0.3455, 0.3666], ["P", "4a", 0, 0.4257, 0.9362], ["P", "4a", 0, 0.4683, 0.113], ["P", "8b", 0.1537, 0.0478, 0.5964], ["P", "8b", 0.1553, 0.3547, 0.223], ["P", "8b", 0.1604, 0.458, 0.8238], ["P", "8b", 0.1653, 0.2669, 0.6898], ["P", "8b", 0.1995, 0.4707, 0.4014], ["P", "8b", 0.2035, 0.156, 0.3953], ["P", "8b", 0.2053, 0.1233, 0.0386], ["P", "8b", 0.2063, 0.2415, 0.8851]], "relaxed_in": "r²SCAN", "starting_structure": "a calculated one from the Materials Project"}, "values": {"host_band_gap_eV": 1.46, "stable_charges": [1, -1], "transition_levels": [{"charges": "+1/-1", "above_valence_band_eV": 1.15, "below_conduction_band_eV": 0.31}]}, "ground_state": {"method": "r²SCAN", "program": "our DFT code", "energy_above_hull_meV_per_atom": 0, "magnetic_order": "none"}, "notes_on_the_results": {"notes": ["VASP then ran HSE06 on two of the defect's structures and on the perfect cell, with the atoms held. Those are the states that were stable in r²SCAN or might become so, and the hybrid hasn't tested any other charge. The valence-band top is the perfect cell's highest level, moved by r²SCAN's step from its k-point to the true top, and the gap of 1.5 eV is HSE06's by our DFT code.", "As the Fermi level rises through the gap, the defect's charge goes from +1 to −1. (+1/−1) lies 1.15 eV above the valence-band top and 0.31 eV below the conduction-band bottom. It takes more than one electron at once (negative U), and there the charge 0 lies 0.25 eV higher by a hydrogen-like estimate.", "Counting from the valence-band top, the study from r²SCAN's energies, in the same gap, has (+1/−1) at 1.07 eV.", "At a charge of +1, it has 2 Si at 1.71 Å, where P had 2 Si at 2.26 Å, and lies 0.7 Å off the site. At a charge of −1, it has 1 Si at 1.62 Å, where P had 2 Si at 2.26 Å (of which 1 Si is now 3.21 Å away), and lies 1.2 Å off the site.", "Much of the conduction-band bottom lies on La, whose 4f levels r²SCAN misplaces, so the defect's levels are less sure than usual.", "The remaining notes are on the crystal's structure and ground state.", "At its size, the gap in r²SCAN is typically 20 to 40% too narrow, by our tests, and can be under half the real one."]}, "run_times": {"this_property": ["Our DFT code, r²SCAN single point (72 atoms, 15 k-points): 26 s on 16 vCPUs (AMD EPYC).", "Our DFT code, HSE06 single point with band energies (72 atoms, 6 k-points, bands at 3 k-points): 45 min on 32 vCPUs (AMD EPYC).", "Our DFT code, r²SCAN single point with band energies (72 atoms, 15 k-points, bands at 4 k-points): 34 s on 16 vCPUs (AMD EPYC).", "Our DFT code, r²SCAN DFPT Γ-point phonons, permittivity and Born charges with their ground state (72 atoms, 3×3×3 k-mesh, further k-points of its own for the field's response): 34 min on 16 vCPUs (AMD EPYC).", "pydefect, finite-size charge corrections, 14 runs: 2 to 3 s each on 4 vCPUs, summing to 38 s.", "Its runs, timed or not, include those on the perfect crystal, and the semilocal search for the defect's structures."]}}